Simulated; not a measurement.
{"formula": "Cu9Ti2O6(B2O5)2(BO3)2", "space_group": "P-1", "property": "altermagnetism and spin splitting", "method": {"name": "r²SCAN+U (U = 3 eV on Cu and 1.4 eV on Ti)", "program": "dft", "known_error": "Its classing of a given order agreed with a second analysis for all 137 antiferromagnets in our tests, so it is as sure as the calculated order and structure."}, "notes": ["These values belong to the calculated collinear order, which may well not be the real one, and another order would have others.", "The remaining notes are on the crystal's structure and ground state.", "In our tests on ten oxides and oxychlorides of divalent Cu, the gap in r²SCAN with a U missed measured ones by 0.4 eV on average, and was from 1.0 too narrow to 0.4 too wide.", "r²SCAN+U can choose the wrong magnetic order, or give one to a crystal that really has none."], "structure": {"cell": {"a": 7.275, "b": 10.653, "c": 11.453, "alpha": 104.33, "beta": 96.48, "gamma": 90.75}, "sites": [["Cu", "2i", 0.0527, 0.2891, 0.3101], ["Cu", "2i", 0.0822, 0.2636, 0.8658], ["Cu", "2i", 0.1346, 0.9965, 0.389], ["Cu", "2i", 0.1847, 0.8583, 0.9803], ["Cu", "2i", 0.2372, 0.5036, 0.5152], ["Cu", "2i", 0.3357, 0.129, 0.0071], ["Cu", "2i", 0.3835, 0.0014, 0.612], ["Cu", "2i", 0.3722, 0.7343, 0.2068], ["Cu", "2i", 0.4261, 0.7189, 0.7127], ["Ti", "2i", 0.1182, 0.5868, 0.9296], ["Ti", "2i", 0.3863, 0.3978, 0.0473], ["B", "2i", 0.0372, 0.5751, 0.3147], ["B", "2i", 0.0599, 0.9942, 0.7909], ["B", "2i", 0.183, 0.7616, 0.4824], ["B", "2i", 0.3287, 0.244, 0.5337], ["B", "2i", 0.4274, 0.0046, 0.2069], ["B", "2i", 0.492, 0.4352, 0.6973], ["O", "2i", 0.0545, 0.1066, 0.2807], ["O", "2i", 0.0529, 0.1008, 0.7424], ["O", "2i", 0.069, 0.477, 0.3705], ["O", "2i", 0.0712, 0.4413, 0.7916], ["O", "2i", 0.0961, 0.7121, 0.8436], ["O", "2i", 0.1083, 0.6993, 0.3663], ["O", "2i", 0.1207, 0.4178, 0.0169], ["O", "2i", 0.1598, 0.9955, 0.8986], ["O", "2i", 0.1708, 0.7373, 0.0815], ["O", "2i", 0.1908, 0.8932, 0.5066], ["O", "2i", 0.2341, 0.3163, 0.467], ["O", "2i", 0.2419, 0.6926, 0.5645], ["O", "2i", 0.3192, 0.1126, 0.5048], ["O", "2i", 0.3492, 0.993, 0.092], ["O", "2i", 0.3514, 0.2542, 0.9089], ["O", "2i", 0.3673, 0.5501, 0.9566], ["O", "2i", 0.3826, 0.5505, 0.2024], ["O", "2i", 0.4042, 0.9136, 0.2728], ["O", "2i", 0.4198, 0.2786, 0.1407], ["O", "2i", 0.4172, 0.5314, 0.6539], ["O", "2i", 0.4492, 0.8983, 0.7269], ["O", "2i", 0.449, 0.3041, 0.6392]], "relaxed_in": "r²SCAN+U (U = 3 eV on Cu and 1.4 eV on Ti)", "starting_structure": "a measured one from the Crystallography Open Database"}, "values": {"is_altermagnet": false, "largest_spin_moment_within_a_sphere_μB": 0.72}, "ground_state": {"method": "r²SCAN+U", "program": "dft", "energy_above_hull_meV_per_atom": 37, "magnetic_order": "antiferromagnetic"}, "notes_on_the_results": {"notes": ["In the calculated order, spins are opposed in all of the Cu3–Cu7 pairs at 2.95 Å and in all of the Cu5–Cu9 pairs at 2.99 Å. An element's sites are numbered as they come in the structure. The real crystal's pattern can be another.", "It isn't an altermagnet, since a translation takes one spin's atoms to the other's, which makes the two spins' bands the same at every k-point. None of the orders that were searched is one."]}}